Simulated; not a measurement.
{"formula": "Y2FeIr4Ge3", "space_group": "P-4m2", "property": "vacancy", "of": {"defect": "Ge vacancy", "site": ["Ge", "1b", 0.5, 0.5, 0], "charge": 0}, "method": {"name": "r²SCAN supercell, relaxed in a fixed cell", "program": "dft", "known_error": "In 25 pure metals the vacancy's energy was 0.3 eV from the measured one on average and up to 1.1 eV off; no alloy or metallic compound was checked, and of magnetic compounds only two oxides, whose O vacancies were 0.3 and 0.9 eV too high."}, "notes": ["It is in an antiferromagnetic supercell of 80 atoms that repeats every 11.0 Å.", "In the compound the chemical potential of Ge is at most its element's, and wherever it is lower, the vacancy costs less by as much.", "An element's sites are numbered in the order in which the structure lists them.", "The values leave out spin–orbit coupling.", "The remaining notes are on the crystal's structure and ground state.", "r²SCAN puts the magnetic metals Cr, Fe and Co too low in energy beside many of their compounds, so one that has been made can seem unstable, most of all where that element is among its competing phases.", "r²SCAN can give a metal moments that are too large, or that the real one lacks, and can choose the wrong order."], "structure": {"cell": {"a": 4.135, "c": 10.228}, "sites": [["Y", "2g", 0, 0.5, 0.2513], ["Fe", "1a", 0, 0, 0], ["Ir", "1c", 0.5, 0.5, 0.5], ["Ir", "1d", 0, 0, 0.5], ["Ir", "2g", 0, 0.5, 0.8684], ["Ge", "1b", 0.5, 0.5, 0], ["Ge", "2g", 0, 0.5, 0.6328]], "relaxed_in": "r²SCAN", "starting_structure": "a calculated one from the Alexandria database"}, "values": {"formation_energy_with_its_atom_put_in_its_element_eV": 2.17, "the_same_with_no_atom_moved_eV": 2.64, "element_as": "Ge (space group Fd-3m)", "change_of_net_moment_muB": 0.0}, "ground_state": {"method": "r²SCAN", "program": "dft", "energy_above_hull_meV_per_atom": 48, "magnetic_order": "antiferromagnetic"}, "notes_on_the_results": {"notes": ["Of the sites that DFT relaxed, the cheapest is Ge1.", "Relaxing moves the nearest atoms: 4 Ir by 0.66 Å inwards; 4 Fe by 0.03 Å outwards. The distances that shorten by 0.4 Å or more, to under 3.6 Å, are 2 Ir–Ir from 4.14 to 2.92 Å and 4 Ir–Ir from 3.97 to 2.97 Å.", "A learned potential (PET-OMat) gave DFT its first guesses, and found no other low minimum by pushing the atoms around this vacancy. Also relaxed: Ge1 from the undistorted crystal, 0.08 eV higher (its largest move is Ir's 0.31 Å and its shortest new contact is Ir–Ir at 3.53 Å); Ge2, 0.80 eV higher (its largest move is Ir's 1.32 Å and its shortest new contact is Ir–Ir at 2.98 Å). Part of that comparison is only on the relaxation's coarser k-points."]}, "run_times": {"this_property": ["The learned potential PET-OMat, relaxations of a supercell with a vacancy (79 atoms, 2 defect positions): 67 s on 16 vCPUs (AMD EPYC).", "r²SCAN relaxation in a fixed cell, 5 runs (12 k-points, spin-polarised): from 4.6 min (80 atoms, 5 steps) to 9.4 min (79 atoms, 11 steps) on 16 vCPUs (Intel Xeon), summing to 39 min.", "r²SCAN single point, 3 runs (spin-polarised): from 3.2 min to 3.6 min (both of those: 79 atoms, 12 k-points) on 16 vCPUs (Intel Xeon), summing to 10 min.", "r²SCAN single point (20 atoms, 48 k-points, spin-polarised): 1.8 min on 4 vCPUs (Intel Xeon).", "r²SCAN single point, 2 runs (79 atoms, 120 k-points, spin-polarised): 16 to 28 min each on 32 vCPUs (Intel Xeon).", "Together these used 37 vCPU-hours.", "Its runs, timed or not, include those on the perfect crystal, but not any shared ones behind its element's energy."]}}